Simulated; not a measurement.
{"material": "amorphous HfAl₂O₅", "defect": "Cu in place of Hf", "method": "These results are calculated by density functional theory, in the hybrid HSE06 unless a key names another functional. The film is modelled by 6 periodic cells, with no surface, which were chosen from 8 for a low energy and a wide gap. First the learned potential PET-MAD-S 1.6 quenched them from the melt at about 70 K/ps, with springs to keep hot anions from pairing. r²SCAN then aged each by keeping whichever of over 100 local disturbances lowered it, and r²SCAN+rVV10 relaxed it to zero stress. Plain r²SCAN then relaxed its atoms once more. Each site is a random Hf atom of a cell. The film only relaxes about the defect, and isn't melted or annealed with it, so an impurity that was there during growth may be bonded otherwise. Our plane-wave PAW DFT code relaxed each charge at fixed volume and spin, first in r²SCAN (500 eV) from distorted starts and from the neighbouring charges' structures, and then in HSE06 (450 eV) from the best of those, at the k-point (¼, ¼, ¼), with Γ too for the band edges. Spin–orbit coupling and zero-point motion are left out. Charged cells have Kumagai and Oba's correction, and vertical levels that of Gake et al., both in our own code, with the film's dielectric constants from perturbation theory in r²SCAN, at Γ in one to three of its cells.", "known_error": "In our tests, mostly on vacancies, H and main-group guests in oxides and nitrides, a site's thermodynamic level in HSE06 moved by 0.05 eV in VASP at the same structures (root mean square), by 0.2 in a cell four times as large, and by 0.2 with 60% more starts, which moved a mean of six sites by 0.1. Most hardly moved, and a few by 1 eV or more. Those starts moved HSE06's vertical levels by 0.4 eV, and formation energies in both HSE06 and r²SCAN by 0.2, apart from two sites in Si₃N₄. Where we compared them, HSE06's gaps of such cells lay from about 1.5 eV under measured ones (SiO₂ and AlN) to about 1 over (Nb₂O₅), so whether a level near an edge is in a real film's gap isn't settled.", "check_against_measurements": "In HSE06, eleven vertical levels in amorphous oxides were 0.9 eV from measured absorption, photoemission and detrapping energies (root mean square), which misses our bar of 0.6, though an absorption also has the attraction that these leave out. The error in a change was 1.2 eV, against 2.1 for predicting none. HSE06's thermodynamic levels in two silicate glasses failed against redox potentials in melts: under 80% of pairs were in order, and changes were worse than predicting none. A melt compensates each charge and these cells don't, and the errors follow the defect's charge, by about 1 eV for each unit.", "definitions": "A level is the Fermi level at which two relaxed charges are equal in energy, whatever barrier lies between them. A vertical level keeps the atoms of its first charge, and has no attraction between electron and hole. Each method's edges are its own highest filled and lowest empty levels of the same cell with nothing added. They can be tail states, and they and the film's own traps can lie on the miscoordinated atoms that a fast quench leaves. U is the level at which a charge gains an electron less that at which it loses one. It is given only at sites where every carrier is on or beside the defect, and the spin on the Cu changes in both steps with no bond between anions made or broken, so its mean needn't be the difference of the mean levels. A carrier counts as spread if under about half of it lies in a sphere of 15 atoms' volume. So small a cell can't hold a shallow, hydrogen-like state. A state with no unpaired electron is spin-restricted. Each method has its own state of each charge, which is the lowest that it found, except that one with a spread carrier has to be 0.7 eV lower to count, and one with a carrier trapped elsewhere 0.5 eV. Charges that weren't tried can be lower, as the film itself can trap further carriers. A bond is any contact within 0.45 Å of the covalent radii's sum that no third atom bridges at over 80°. Formation energies have the Fermi level at the method's own valence edge, and exchange atoms with fcc Cu and hcp Hf. They leave out what the glass itself gained, where undoing the defect shows a gain. If the Cu held all the change, its formal valence would be the charge plus 4. An atom's spin or share is that in its Voronoi cell.", "charges_tried": ["0", "−1", "−2", "−3"], "site": "2 of 6", "place_angstrom": [9.8, 7.6, 8.19], "bonds_of_the_Hf_that_was_there_in_r2scan": "O at 1.99, O at 2.04, O at 2.06, O at 2.15, O at 2.17, O at 2.21, O at 2.31 Å", "the_host_cells_atoms_by_number_of_bonds_in_r2scan": {"Al": {"4": 13, "5": 8, "6": 7}, "Hf": {"6": 6, "7": 7, "8": 1}, "O": {"2": 2, "3": 49, "4": 19}}, "structure_before_relaxing_made_from_the_r2scan_host": {"lattice_angstrom": [[10.732, -0.236, -0.228], [-0.23, 10.615, 0.02], [-0.227, 0.023, 10.949]], "positions_angstrom": {"Al1": [4.7, 9.43, 9.65], "Al2": [2.92, 1.14, 8.83], "Al3": [5.49, 3.4, 0.52], "Al4": [5.31, 6.59, 3.25], "Al5": [2.24, 4.52, 8.93], "Al6": [5.73, 9.26, 7.14], "Al7": [6.22, 8.2, 0.74], "Al8": [2.58, 7.55, 4.81], "Al9": [5.25, 9.54, 4.17], "Al10": [9.05, 7.23, 0.06], "Al11": [7.95, 2.32, 3.15], "Al12": [4.5, 2.11, 3.25], "Al13": [7.86, 7.38, 3.32], "Al14": [5.04, 6.18, 6.59], "Al15": [5.91, 1.43, 9.15], "Al16": [9.43, 2.27, 7.7], "Al17": [-0.6, 1.37, 5.15], "Al18": [4.65, 0.27, 1.13], "Al19": [2.67, 4.89, 3.55], "Al20": [5.08, 3.78, 8.22], "Al21": [10.55, 3.86, 3.59], "Al22": [0.62, 2.43, 10.45], "Al23": [8.09, 4.91, 1.52], "Al24": [1.06, 1.83, 2.57], "Al25": [8.66, 4.99, 9.36], "Al26": [5.43, 4.01, 4.84], "Al27": [6.66, 6.83, 8.88], "Al28": [0.74, 5.28, 6.14], "Hf29": [8.53, -0.19, 9.1], "Hf30": [0.55, 10.45, 7.16], "Hf31": [2.9, 3.01, 6.3], "Hf32": [6.69, 1.67, 5.87], "Hf33": [3.79, 6.57, 0.07], "Hf34": [2.6, 7.97, 8.03], "Hf35": [10.46, 7.96, 4.89], "Hf36": [9.47, 9.7, 1.72], "Hf37": [1.23, 9.52, 10.48], "Hf38": [2.37, 10.08, 3.18], "Hf39": [0.43, 5.35, 0.76], "Hf40": [8.85, 2.06, 0.38], "Hf41": [8.47, 5.2, 6.17], "O42": [7.37, 1.32, 10.04], "O43": [5.61, 3.12, 9.79], "O44": [8.56, 1.0, 2.12], "O45": [9.34, 3.96, -0.15], "O46": [6.26, 10.12, 8.63], "O47": [1.96, 6.53, 0.77], "O48": [9.52, 6.05, 1.44], "O49": [4.96, 7.33, 1.59], "O50": [9.13, 8.64, 3.42], "O51": [10.24, 9.81, 8.72], "O52": [1.07, 6.51, 4.94], "O53": [5.51, 7.72, 10.0], "O54": [2.69, 1.59, 3.19], "O55": [4.2, 3.96, 3.42], "O56": [10.38, 6.22, 6.79], "O57": [1.9, 4.11, 4.96], "O58": [4.45, 4.78, 0.48], "O59": [4.18, 9.16, 7.9], "O60": [0.35, -0.11, 5.1], "O61": [10.02, 4.21, 5.24], "O62": [8.95, 3.92, 7.9], "O63": [4.89, 0.15, 2.99], "O64": [1.16, 4.1, 10.24], "O65": [5.64, 5.45, 8.22], "O66": [8.44, 1.53, 4.71], "O67": [5.61, 9.82, 0.44], "O68": [3.46, 6.46, 3.61], "O69": [-0.24, 8.7, 0.62], "O70": [7.01, 5.95, 2.56], "O71": [1.09, 4.65, 2.64], "O72": [3.33, 3.12, 8.55], "O73": [2.4, 1.25, 7.08], "O74": [1.44, 8.68, 6.45], "O75": [8.18, 8.29, 9.41], "O76": [8.15, 6.2, 7.97], "O77": [7.16, 3.35, 1.19], "O78": [6.3, 2.51, 3.73], "O79": [7.91, 8.2, 1.21], "O80": [7.03, 3.76, 5.82], "O81": [9.57, 8.8, 6.56], "O82": [0.73, 0.12, 2.37], "O83": [0.29, 2.5, 1.15], "O84": [4.73, 2.02, 1.36], "O85": [9.45, 0.06, -0.01], "O86": [5.92, 10.25, 5.67], "O87": [3.42, 6.95, 6.39], "O88": [2.99, 6.09, 9.05], "O89": [5.65, 2.14, 7.56], "O90": [9.93, 6.18, 9.88], "O91": [-0.16, 1.77, 6.82], "O92": [1.49, 4.33, 7.38], "O93": [4.53, 2.18, 5.2], "O94": [6.24, 8.18, 3.67], "O95": [9.89, 1.83, 9.33], "O96": [4.4, 0.63, 9.7], "O97": [8.98, 3.76, 2.75], "O98": [2.82, 10.04, 1.22], "O99": [1.99, 10.06, 8.61], "O100": [8.11, 1.12, 7.39], "O101": [6.15, 7.59, 7.14], "O102": [7.46, 5.95, 10.43], "O103": [1.76, 1.18, 10.21], "O104": [3.13, 8.56, 10.18], "O105": [1.31, 8.53, 3.74], "O106": [0.9, 7.92, 9.18], "O107": [0.13, 2.37, 3.92], "O108": [3.63, 9.02, 4.52], "O109": [5.69, 5.81, 4.9], "O110": [8.69, 6.62, 4.74], "O111": [4.43, 4.34, 6.48], "Cu112": [9.8, 7.6, 8.19]}}, "gap_in_hse06_ev": 5.89, "gap_in_r2scan_ev": 4.81, "levels": [{"charges": "0/−1", "above_valence_edge_in_hse06_ev": 1.3, "below_conduction_edge_in_hse06_ev": 4.58, "above_valence_edge_in_r2scan_ev": 0.67, "notes_on_hse06": ["Here the spin changes on the atoms beside the Cu, and hardly on the Cu itself."]}, {"charges": "−1/−2", "above_valence_edge_in_hse06_ev": 2.19, "below_conduction_edge_in_hse06_ev": 3.7, "above_valence_edge_in_r2scan_ev": 1.93}, {"charges": "−2/−3", "above_valence_edge_in_hse06_ev": 4.31, "below_conduction_edge_in_hse06_ev": 1.58, "above_valence_edge_in_r2scan_ev": 3.44}], "vertical_levels": [{"from_charge": "0", "to_charge": "−1", "above_valence_edge_in_hse06_ev": 2.56, "below_conduction_edge_in_hse06_ev": 3.33}, {"from_charge": "−1", "to_charge": "0", "above_valence_edge_in_hse06_ev": 0.23, "below_conduction_edge_in_hse06_ev": 5.65}, {"from_charge": "−1", "to_charge": "−2", "above_valence_edge_in_hse06_ev": 3.52, "below_conduction_edge_in_hse06_ev": 2.36}, {"from_charge": "−2", "to_charge": "−1", "above_valence_edge_in_hse06_ev": 1.08, "below_conduction_edge_in_hse06_ev": 4.81}, {"from_charge": "−2", "to_charge": "−3", "above_valence_edge_in_hse06_ev": 6.04, "below_conduction_edge_in_hse06_ev": -0.16, "notes_on_hse06": ["Here it lies within the conduction band."]}, {"from_charge": "−3", "to_charge": "−2", "above_valence_edge_in_hse06_ev": 2.64, "below_conduction_edge_in_hse06_ev": 3.25}], "u_by_charge_in_hse06_ev": {"−2": 2.12}, "states_in_hse06": [{"charge": "0", "unpaired_electrons": 3, "carriers": "on or beside the defect", "lowest_of_the_charges_tried_at_fermi_levels": "below 1.30 eV", "formation_energy_in_r2scan_ev": 10.96, "bonds_of_the_added_Cu": "O at 1.92, O at 1.93, O at 1.94, O at 1.94, O at 2.06, O at 2.11 Å", "atoms_with_most_spin": [{"atom": "Cu112", "spin": 1.04}, {"atom": "O106", "spin": 0.84, "from_the_added_atom_angstrom": 1.9, "bonds": "Cu at 1.92, Hf at 2.20, Hf at 2.20 Å"}, {"atom": "O81", "spin": 0.3, "from_the_added_atom_angstrom": 1.9, "bonds": "Cu at 1.93, Hf at 2.12, Hf at 2.20 Å"}, {"atom": "O90", "spin": 0.18, "from_the_added_atom_angstrom": 2.1, "bonds": "Al at 1.83, Al at 1.94, Cu at 2.11, Hf at 2.19 Å"}], "other_minima": [{"uncorrected_energy_over_this_in_hse06_ev": 0.11, "unpaired_electrons": 1}, {"uncorrected_energy_over_this_in_hse06_ev": 0.32, "unpaired_electrons": 1}, {"uncorrected_energy_over_this_in_hse06_ev": 0.35, "unpaired_electrons": 3}, {"uncorrected_energy_over_this_in_hse06_ev": 0.39, "unpaired_electrons": 1}], "unpaired_electrons_tried_in_either_method": [1, 3], "starts": {"HSE06": 6, "r²SCAN": 11}, "largest_force_ev_per_angstrom": 0.033, "relaxed_positions_of_atoms_that_moved_over_0.15_angstrom": {"Hf37": [1.16, 9.66, 10.51], "O51": [10.33, 10.12, 8.83], "O60": [0.1, -0.19, 5.22], "O81": [9.57, 8.74, 6.75], "O106": [0.65, 8.09, 9.07], "Cu112": [9.66, 7.38, 8.12]}}, {"charge": "−1", "unpaired_electrons": 2, "carriers": "on or beside the defect", "lowest_of_the_charges_tried_at_fermi_levels": "above 1.30 eV and below 2.19 eV", "formation_energy_in_r2scan_ev": 11.63, "correction_included_in_hse06_ev": 0.33, "bonds_of_the_added_Cu": "O at 1.90, O at 1.93, O at 1.94, O at 1.99, O at 2.06, O at 2.15 Å", "atoms_with_most_spin": [{"atom": "Cu112", "spin": 1.06}, {"atom": "O81", "spin": 0.26, "from_the_added_atom_angstrom": 1.9, "bonds": "Cu at 1.94, Hf at 2.10, Hf at 2.18 Å"}, {"atom": "O56", "spin": 0.17, "from_the_added_atom_angstrom": 1.9, "bonds": "Al at 1.83, Cu at 1.93, Hf at 2.22, Hf at 2.46 Å"}, {"atom": "O106", "spin": 0.14, "from_the_added_atom_angstrom": 1.9, "bonds": "Cu at 1.90, Hf at 2.05, Hf at 2.06 Å"}], "other_minima": [{"uncorrected_energy_over_this_in_hse06_ev": 0.35, "unpaired_electrons": 0}], "unpaired_electrons_tried_in_either_method": [0, 2], "starts": {"HSE06": 2, "r²SCAN": 13}, "largest_force_ev_per_angstrom": 0.036, "relaxed_positions_of_atoms_that_moved_over_0.15_angstrom": {"O51": [10.32, 10.16, 8.83], "O60": [0.09, -0.19, 5.23], "O81": [9.63, 8.69, 6.79], "O95": [9.86, 1.96, 9.43], "O106": [0.76, 8.07, 9.06], "Cu112": [9.77, 7.34, 8.19]}}, {"charge": "−2", "unpaired_electrons": 1, "carriers": "on or beside the defect", "lowest_of_the_charges_tried_at_fermi_levels": "above 2.19 eV and below 4.31 eV", "formation_energy_in_r2scan_ev": 13.56, "correction_included_in_hse06_ev": 0.88, "bonds_of_the_added_Cu": "O at 1.88, O at 2.01, O at 2.02, O at 2.06, O at 2.11 Å", "atoms_with_most_spin": [{"atom": "Cu112", "spin": 0.76}], "unpaired_electrons_tried_in_either_method": [1], "starts": {"HSE06": 1, "r²SCAN": 12}, "largest_force_ev_per_angstrom": 0.023, "relaxed_positions_of_atoms_that_moved_over_0.15_angstrom": {"Hf30": [0.45, 10.34, 7.23], "O51": [10.27, 10.09, 8.84], "O56": [10.38, 6.14, 6.59], "O60": [0.21, -0.14, 5.19], "O75": [8.03, 8.32, 9.57], "O81": [9.68, 8.68, 6.74], "O95": [9.84, 1.94, 9.43], "Cu112": [9.86, 7.35, 8.24]}}, {"charge": "−3", "unpaired_electrons": 0, "carriers": "on or beside the defect", "lowest_of_the_charges_tried_at_fermi_levels": "above 4.31 eV", "formation_energy_in_r2scan_ev": 17.01, "correction_included_in_hse06_ev": 1.6, "bonds_of_the_added_Cu": "O at 2.08, O at 2.17, O at 2.21, O at 2.29, O at 2.37 Å", "other_minima": [{"uncorrected_energy_over_this_in_hse06_ev": 0.36, "unpaired_electrons": 0}], "unpaired_electrons_tried_in_either_method": [0, 2], "starts": {"HSE06": 2, "r²SCAN": 14}, "largest_force_ev_per_angstrom": 0.033, "relaxed_positions_of_atoms_that_moved_over_0.15_angstrom": {"Al18": [4.56, 0.21, 1.3], "Al19": [2.56, 5.02, 3.72], "Al21": [10.44, 3.87, 3.48], "Al23": [8.03, 4.94, 1.35], "Al28": [0.74, 5.14, 6.07], "Hf35": [10.42, 7.73, 4.94], "Hf37": [1.08, 9.46, 10.37], "Hf38": [2.16, 10.12, 3.4], "O51": [10.26, 10.04, 8.67], "O52": [1.32, 6.28, 4.86], "O56": [10.37, 6.19, 6.49], "O57": [1.9, 3.92, 4.99], "O60": [0.87, 0.22, 4.99], "O62": [9.09, 3.93, 7.84], "O74": [1.5, 8.55, 6.37], "O75": [8.06, 8.3, 9.53], "O81": [9.69, 9.04, 6.23], "O98": [2.75, 10.02, 1.43], "O107": [0.04, 2.4, 3.78], "Cu112": [9.73, 7.72, 7.95]}}]}